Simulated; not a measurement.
{"formula": "Ba2ScO3F", "space_group": "I4mm", "property": "point defect", "of": {"defect": "Sc vacancy"}, "method": {"name": "r²SCAN supercell at one k-point, searched from several starting structures in PBEsol, corrected for its size, and set against HSE06's band edges", "program": "VASP 6.6.1, with our DFT code for the band edges and the permittivity, and pydefect 0.10.1 for the correction", "known_error": "This sort of defect wasn't checked systematically, but donors' levels deeper than 0.1 eV were 0.4 eV from measured ones on average, and anion vacancies' 0.6 eV, and localised holes were up to 0.8 eV too deep; formation energies were 0.5 eV off for Schottky and Frenkel pairs, nearly all in halides, and a like calculation of neutral oxygen vacancies was 0.8 eV off."}, "notes": ["Charges from +3 to −3 were calculated, in a supercell of 63 atoms whose images lie 11.1 Å apart. There, at one mean-value k-point, away from Γ, VASP relaxed 56 defect structures with PBEsol, and then, with r²SCAN, the best at each charge that the defect held. A relaxation stops, often at its first step in the second functional, once it is predicted to gain under 4 meV more in the first or 8 meV in the second, and that gain is counted. One that runs out of steps may have up to 50 meV left. The size correction (after Kumagai and Oba) uses a static permittivity of 12 to 21 by axis.", "The remaining notes are on the crystal's structure and ground state.", "The gap in r²SCAN is typically 20 to 30% too narrow, by our tests."], "caution": "Some of these results are doubtful; see the notes after them.", "structure": {"cell": {"a": 4.148, "c": 13.523}, "sites": [["Ba", "2a", 0, 0, 0], ["Ba", "2a", 0, 0, 0.275], ["Sc", "2a", 0, 0, 0.6258], ["O", "2a", 0, 0, 0.4764], ["O", "4b", 0, 0.5, 0.1447], ["F", "2a", 0, 0, 0.8036]], "relaxed_in": "r²SCAN", "starting_structure": "a calculated one from the Materials Project"}, "values": {"host_band_gap_eV": 5.04, "stable_charges": [3, 2, 1, -2, -3], "transition_levels": [{"charges": "+3/+2", "above_valence_band_eV": 0.52, "below_conduction_band_eV": 4.52}, {"charges": "+2/+1", "above_valence_band_eV": 0.74, "below_conduction_band_eV": 4.29}, {"charges": "+1/-2", "above_valence_band_eV": null, "below_conduction_band_eV": null}, {"charges": "-2/-3", "above_valence_band_eV": 1.92, "below_conduction_band_eV": 3.12, "kind": "hole localised at the defect"}], "formation_energy_with_fermi_level_at_valence_band_top_eV": {"+3": 1.9, "+2": 2.42, "+1": 3.16, "0": 4.56, "-1": 6.09, "-2": 6.8, "-3": 8.72}, "formation_energy_with_fermi_level_in_mid_gap_eV": 1.17, "growth_for_these_energies": {"favours_the_defect": "most", "chemical_potentials_from_elements_at_0_K_eV": {"Sc": -8.61}, "in_equilibrium_with": ["O₂ gas at 1000 K and 1 bar", "solid BaO from the Materials Project", "solid BaF₂ from the Materials Project"]}, "opposite_growth": {"chemical_potentials_from_elements_at_0_K_eV": {"Sc": -1.21}, "in_equilibrium_with": ["elemental Ba", "solid Ba₃Sc₂O₅F₂ from Alexandria", "solid Ba₃Sc₄O₉ (structure by analogy)"], "adds_to_formation_energy_eV": 7.4}, "unpaired_electrons": {"+3": null, "+2": 1, "+1": 0, "-2": 1, "-3": 0}, "capture_of_a_carrier": {"charge_before": -2, "captures": "electron", "zero_phonon_line_eV": 3.12, "relaxation_energy_eV": 0.75, "mean_phonon_energy_meV": 32, "huang_rhys_factor": 23.6, "classical_barrier_to_nonradiative_capture_eV": 1.88, "emission_peak_if_radiative_eV": 2.37, "emission_width_at_300_K_eV": 0.49}}, "ground_state": {"method": "r²SCAN", "program": "our DFT code", "energy_above_hull_meV_per_atom": 0, "magnetic_order": "none"}, "notes_on_the_results": {"notes": ["Aligned by the mean electrostatic potential, HSE06's valence-band top lies 0.72 eV below r²SCAN's, and its conduction-band bottom 0.35 eV above r²SCAN's, whose gap is 3.97 eV with the supercell's settings. Unless it is said below, a deep level stays put while those edges move, so its depth changes by that edge's shift.", "The level (+1/−2) isn't settled, since if the localised hole comes out too deep, it comes out too near the valence band. The crossing (+1/−3) doesn't depend on that, and lies 1.39 eV above the valence-band top. At the level (−2/−3) the hole is localised on a single O (one with 5 Ba neighbours). Its energy is taken from the orbital that it empties, in the distorted cell with that orbital filled, since r²SCAN would spread it out, and moves with the valence-band top from r²SCAN to HSE06.", "At a charge of −3, its 5 nearest O (at first 2.02 to 2.09 Å away) move about 0.2 Å outwards, and its nearest F (at first 2.40 Å away) moves about 0.2 Å outwards. At a charge of +1, one O atom nearby moves 1.8 Å, into the empty site, and then has 2 O at 1.47 Å. At a charge of +2, with one unpaired electron and 84% of the atoms' spin on five O, one O atom nearby moves 1.8 Å towards the site, and then has 2 O at 1.40 Å. At a charge of +3, with two unpaired electrons and 70% of the atoms' spin on three O, one O atom nearby moves 1.7 Å, and then has 1 O at 1.35 Å, while one other O atom moves 1.1 Å, and 4 atoms have between them formed 2 O–O bonds of 1.35 to 1.40 Å. At a charge of −2 the defect has the localised hole. 80% of its orbital is on one O, with 11% on one Ba nearby. The O's 5 bonds to Ba, of 2.50 to 2.76 Å, lengthen by between 0.00 and 0.14 Å.", "At a charge of −1 it or the atoms near it can rearrange, but the best such structure that was found misses being stable by 0.50 eV where it comes nearest: one O atom nearby moves 1.0 Å, and then has 1 O at 1.51 Å, while one other O atom moves 0.9 Å.", "At a charge of −2 the defect can capture an electron from the conduction-band bottom, which frees 3.12 eV. The atoms then move, by 3.9 amu^½ Å in mass-weighted distance, and give 0.75 eV to phonons, so the emission peaks at 2.37 eV. Of that relaxation, 0.22 eV is the correction for the cell's size, mostly for the ions' polarisation beyond it. The motion and its forces are only those within the cell. By the forces that set off that motion, the phonons' mean energy is 32 meV, and so the Huang–Rhys factor is 24. That makes the band 0.36 eV wide at half its height in the cold, and 0.49 eV at 300 K. The two states' parabolas cross 1.9 eV up, which is the classical barrier to capture without light. Any error in HSE06's gap passes into these energies. Stiff modes rule the phonons' mean energy, so the Huang–Rhys factor is a lower bound. In our tests in GaN, this method's emission peaks were 0.15 to 0.9 eV too low.", "At a charge of +1 at least one starting structure didn't settle, or rearranged the whole cell, and is left out. At a charge of −1 or above, the vacancy's holes can bond the anions around it in many ways. So further starting structures brought those anions together, or moved one towards the empty site. The most promising new structures, if any, were also relaxed in r²SCAN, and count where it finds them clearly lower. A still lower one isn't ruled out. The spin isn't settled, since with no unpaired electrons the charge of +3 lies only about 0.03 eV higher than with two.", "By this method a hole also traps itself in the perfect crystal, by 0.35 eV, so no more than the rest of its depth binds it to the defect.", "These numbers aren't settled, and are only for information. Counted from the valence-band top, the runs put the level (+1/−2) at 1.21 eV.", "F₂ and O₂ are taken as no richer than at 1000 K and 1 bar, and all else is at 0 K. With the Fermi level less than 2.13 eV below the conduction-band bottom its energy is below zero, so it would form until it had pushed the Fermi level back.", "The size correction reaches 1.6 eV, so the energy at a charge of −3 is less sure. The level (+3/+2) lies inside r²SCAN's own valence band, and would leave the gap if it moved with that edge to HSE06's. The charge +2 is stable by only 0.11 eV, which is within this method's error, so it may not be stable at all. Each charge's spin was chosen at a k-point that splits degenerate levels, and in PBEsol unless another came close there, so a higher one may be the true one. Only the nearest neighbours are listed, so longer bonds may be left out. HSE06 often makes so wide a gap too narrow, by a few tenths of an eV or, in the widest, by over 2 eV, so levels may lie further from one edge or both than is given, and one just inside the true gap may be missed. The edges' error also passes into the formation energies of charged states, and of those with a shallow or localised carrier.", "Another form of this crystal is 4 meV per atom lower, so this one may be unstable to a distortion that this supercell can't hold."]}, "run_times": {"this_property": ["Our DFT code, r²SCAN single point (7 atoms, 72 k-points): 5 s on 4 vCPUs (Intel Xeon).", "Our DFT code, HSE06 single point with band energies (7 atoms, 75 k-points, bands at 2 k-points): 17 s on 16 vCPUs (Intel Xeon).", "Our DFT code, r²SCAN single point with band energies (7 atoms, 147 k-points, bands at 4 k-points): 5 s on 4 vCPUs (Intel Xeon).", "Our DFT code, r²SCAN DFPT Γ-point phonons, permittivity and Born charges with their ground state (7 atoms, 72 k-points, further k-points of its own for the field's response): 31 s on 4 vCPUs (AMD EPYC).", "pydefect, finite-size charge corrections, 68 runs: 1 to 6 s each on 4 vCPUs, summing to 2.7 min.", "Its runs, timed or not, include those on the perfect crystal, and any on an element, but not those behind its hull of competing phases."]}}